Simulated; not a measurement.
{"material": "amorphous SiO₂/largely crystalline HfO₂ with an oxide layer of 75% Sm and 25% Ti", "family": "dipole layers between amorphous silica and largely crystalline hafnia", "design": {"dopant": "Ti", "codopant": "Sm", "share": 75}, "added_cations_1e14_per_cm2": {"Sm": 5.44, "Ti": 1.81}, "method": "Learned potentials made this structure. NEP89 quenched the two films, and PET-MAD relaxed them, and then, with every mass set to 25 u, melted the middle of the stack at 5000 K, held it at 3200 K for 4.5 ps, cooled it to 1400 K in 9 ps and then to 100 K, and relaxed it. r²SCAN in our DFT code at 500 eV (PAW, Γ point, dipole correction) then relaxed it for up to 12 steps, towards 0.12 eV/Å. Atoms tagged 0 stayed where the potentials put them, and those tagged 2 moved as one body. The undoped stacks' and crystalline oxides' values were calculated beforehand in our DFT code, with the same PAW files. A threshold shift is the vacuum step of a blank, which is the same stack with a layer of HfO₂, less this stack's. The learned potential is poor for open 4f shells, so it melted Y in place of Sm, and only the DFT relaxation tells the two apart. There Sm is trivalent, with its 4f electrons held in the core, so their levels are left out of the gap.", "check_against_measurements": "This method missed its check: for six elements, differences between mean shifts were 0.32 V off, where 0.25 was allowed and predicting no change gives 0.44. That supports a large change's direction, and not its size. The other quantities are unchecked. No measured shift was compared for Sm. Measured with Ti alone, in other stacks: about +0.25 V for 1 nm of its oxide (Maeng et al., Applied Physics Letters 96, 082905, 2010).", "limits": "There is no silicon channel, gate metal or fixed charge, and the layer was put at the interface by hand. The potentials have no explicit long-range electrostatics. PET-MAD's energies favour large dipoles more than r²SCAN's do, so it probably exaggerates differences between layers. The slab's free faces can set its gap. The melt's height is fixed by an assumed volume for each oxide, which the added thickness mostly repeats.", "note": "This is one small glass. Its step scatters from glass to glass by 0.6 to 1.2 V, depending on the layer, so only the mean of many is a prediction. A state's shares are as our DFT code divides it among the atoms, and another division would give other shares.", "caution": "Some of these results are doubtful; see the notes after them.", "zero_of_the_shifts": "The blank only adds HfO₂ to HfO₂, which should shift nothing, yet its vacuum step lies 0.26 ± 0.05 V from that of the stack with no layer, for an unknown cause. So the zero of these shifts is unsure by about that much, and those from the blank were mostly more negative than the measured ones.", "threshold_shift_of_all_cells_V": {"mean": -0.375, "standard_error": 0.073, "cells": 128, "mean_from_the_stack_with_no_layer": -0.11}, "r2SCAN": {"vacuum_step_hafnia_less_silica_eV": -2.443, "slab_gap_eV": 3.234, "highest_filled_state_shares": {"Si": 0.03, "O": 0.95, "Hf": 0.0, "Sm": 0.01, "Ti": 0.0}, "lowest_empty_state_shares": {"Si": 0.0, "O": 0.28, "Hf": 0.17, "Sm": 0.01, "Ti": 0.54}, "threshold_shift_V": 0.837, "largest_force_left_eV_per_angstrom": 0.109, "dopants": {"Sm": {"effective_coordination_number": 5.49, "oxygen_bond_angstrom": 2.317, "share_of_its_oxygens_on_Si": 0.55, "share_of_its_oxygens_on_Hf": 0.55}, "Ti": {"effective_coordination_number": 4.03, "oxygen_bond_angstrom": 1.842, "share_of_its_oxygens_on_Si": 0.11, "share_of_its_oxygens_on_Hf": 0.78}}, "Si_O_Si_bridges": 41, "oxygens_on_one_Si": 14, "O_O_bonds": 0}, "structure_from_the_learned_potentials": {"cell_angstrom": [10.5, 10.5, 29.0], "elements": "Si Si O O Si O O Si O Si Si Si O O O O Si Si O O O O Si O O O O O Si O Si O O O O O Si O Si O Si O O O O O O O O O Si O Si Si Si Si O Si O O O O O Si Si O O O O O O Si O Hf O Hf O O O O O O O O O Hf O Hf Hf O O O O O O Hf Hf O Hf Hf O O O O O O Hf Hf O Hf Hf Hf O O Hf O Hf O O Hf O Hf O O Hf Hf O Hf O O O O O O Hf O O O O Hf O Hf O O Sm O Sm O O O O O Sm O O O Sm O Sm Sm Ti O O O Ti", "tags": "011000010001101000101101010110100101011010111000000101110001111011010101222121111121211212211212111121122221112122212222222212112221112211221111111111111111111111111", "positions_angstrom": [[4.136, 7.156, 6.272], [6.668, 0.114, 12.219], [7.63, 3.376, 11.213], [8.192, 3.64, 8.59], [0.783, 10.255, 5.924], [3.46, 0.611, 8.956], [5.888, 6.121, 8.49], [5.84, 6.4, 11.194], [10.328, 5.417, 7.868], [1.398, 2.364, 6.417], [1.23, 7.497, 5.843], [4.86, 9.34, 14.445], [8.131, 10.152, 11.84], [1.045, 3.868, 5.993], [3.174, 0.751, 11.7], [9.166, 0.664, 8.789], [3.33, 0.616, 7.348], [4.938, 7.411, 8.887], [3.365, 9.674, 13.766], [4.761, 0.127, 6.809], [8.95, 0.78, 14.814], [1.159, 6.449, 9.933], [5.347, 4.935, 7.468], [1.014, 0.473, 13.154], [4.253, 4.158, 8.377], [1.407, 7.527, 16.276], [7.31, 9.97, 7.025], [2.696, 4.463, 10.511], [8.749, 6.908, 10.503], [4.71, 5.647, 6.152], [8.709, 3.759, 10.114], [0.608, 2.029, 7.798], [0.932, 1.259, 5.288], [0.692, 0.435, 10.219], [3.703, 7.352, 7.83], [5.318, 4.872, 10.82], [5.804, 9.42, 7.093], [4.535, 2.543, 10.412], [10.318, 4.271, 13.341], [8.168, 1.87, 6.643], [10.48, 1.496, 9.257], [9.794, 10.191, 6.52], [6.001, 9.488, 13.273], [5.592, 0.309, 10.981], [2.33, 6.478, 12.275], [0.265, 6.257, 5.399], [1.03, 7.616, 7.472], [5.348, 8.243, 6.025], [2.071, 10.156, 6.942], [5.714, 8.797, 8.597], [7.937, 3.423, 7.016], [10.042, 2.812, 10.114], [8.584, 0.428, 7.267], [2.62, 0.572, 13.208], [4.142, 4.042, 9.996], [1.654, 5.523, 11.191], [6.418, 3.913, 6.84], [10.377, 4.962, 6.306], [2.784, 7.264, 5.415], [4.639, 7.293, 10.49], [7.138, 7.095, 10.52], [9.047, 5.341, 10.349], [9.407, 2.849, 13.483], [0.256, 6.779, 8.637], [4.168, 0.972, 10.438], [6.277, 6.162, 12.74], [2.973, 2.084, 6.719], [9.47, 7.618, 9.208], [0.846, 8.879, 5.072], [0.472, 4.658, 11.908], [8.918, 4.305, 6.062], [8.124, 1.983, 14.202], [3.544, 0.316, 23.863], [10.164, 7.314, 22.4], [6.03, 2.065, 22.1], [7.977, 7.053, 17.243], [6.027, 5.564, 22.107], [4.575, 0.316, 20.4], [5.27, 10.299, 15.674], [7.058, 5.146, 17.571], [3.175, 5.652, 15.264], [9.737, 5.811, 18.041], [0.778, 9.063, 22.108], [9.877, 3.669, 20.138], [0.776, 5.565, 22.113], [0.922, 6.911, 18.107], [4.854, 3.96, 16.229], [2.251, 2.065, 23.492], [0.791, 3.421, 18.405], [8.792, 3.813, 23.868], [8.753, 2.07, 21.904], [2.268, 7.465, 19.598], [9.935, 1.814, 18.171], [3.506, 2.072, 21.908], [7.749, 7.171, 19.398], [10.163, 3.814, 22.397], [3.945, 2.058, 19.637], [7.323, 1.251, 17.04], [0.436, 10.48, 18.473], [8.616, 1.72, 19.785], [6.028, 9.064, 22.104], [7.219, 8.934, 17.621], [6.811, 6.726, 15.604], [3.504, 9.062, 21.911], [3.542, 3.814, 23.866], [8.75, 5.563, 21.912], [2.25, 5.563, 23.496], [3.523, 9.091, 19.796], [2.317, 10.28, 18.86], [6.689, 8.821, 19.647], [2.249, 9.063, 23.495], [3.09, 3.643, 14.956], [8.792, 0.317, 23.858], [8.791, 7.314, 23.87], [7.499, 9.063, 23.492], [0.476, 8.57, 13.978], [10.167, 0.315, 22.391], [6.351, 3.813, 23.918], [3.501, 5.563, 21.91], [7.5, 2.065, 23.488], [3.541, 7.313, 23.865], [4.916, 0.315, 22.394], [6.353, 0.316, 23.918], [1.101, 3.813, 23.924], [3.633, 5.781, 19.659], [7.498, 5.563, 23.495], [4.9, 7.427, 20.326], [6.52, 3.14, 17.11], [1.104, 0.315, 23.918], [1.101, 7.316, 23.928], [6.35, 7.315, 23.92], [5.032, 1.741, 17.956], [2.059, 2.364, 19.363], [1.524, 3.038, 16.626], [4.913, 3.814, 22.392], [8.753, 9.06, 21.91], [7.304, 3.086, 19.101], [10.122, 0.34, 20.288], [0.779, 2.066, 22.104], [4.913, 7.312, 22.394], [1.112, 3.848, 14.233], [4.97, 6.028, 16.137], [4.397, 6.337, 17.951], [9.062, 7.87, 15.746], [8.179, 5.03, 19.637], [4.536, 3.941, 20.136], [8.161, 7.126, 13.782], [4.527, 7.837, 14.942], [7.373, 0.156, 19.75], [2.811, 1.624, 14.426], [5.025, 9.288, 18.511], [9.346, 5.423, 13.882], [6.203, 3.785, 12.757], [4.216, 3.714, 13.418], [1.896, 5.135, 18.765], [0.629, 10.428, 16.388], [0.478, 1.706, 15.026], [7.285, 3.096, 15.072], [2.444, 7.375, 14.136], [10.222, 9.787, 11.764], [0.133, 8.782, 15.695], [10.326, 8.584, 18.233], [6.885, 1.522, 13.135], [9.314, 7.617, 11.842], [6.054, 0.066, 17.294]]}, "structure_after_r2SCAN": {"cell_angstrom": [10.5, 10.5, 29.0], "elements": "Si Si O O Si O O Si O Si Si Si O O O O Si Si O O O O Si O O O O O Si O Si O O O O O Si O Si O Si O O O O O O O O O Si O Si Si Si Si O Si O O O O O Si Si O O O O O O Si O Hf O Hf O O O O O O O O O Hf O Hf Hf O O O O O O Hf Hf O Hf Hf O O O O O O Hf Hf O Hf Hf Hf O O Hf O Hf O O Hf O Hf O O Hf Hf O Hf O O O O O O Hf O O O O Hf O Hf O O Sm O Sm O O O O O Sm O O O Sm O Sm Sm Ti O O O Ti", "tags": "011000010001101000101101010110100101011010111000000101110001111011010101222121111121211212211212111121122221112122212222222212112221112211221111111111111111111111111", "positions_angstrom": [[4.136, 7.156, 6.272], [6.613, -0.042, 12.109], [7.589, 3.384, 11.199], [8.192, 3.64, 8.59], [0.783, 10.255, 5.924], [3.46, 0.611, 8.956], [5.888, 6.121, 8.49], [5.72, 6.374, 11.238], [10.328, 5.417, 7.868], [1.398, 2.364, 6.417], [1.23, 7.497, 5.843], [4.822, 9.324, 14.365], [8.039, 9.882, 11.758], [1.045, 3.868, 5.993], [3.192, 0.823, 11.68], [9.166, 0.664, 8.789], [3.33, 0.616, 7.348], [4.938, 7.411, 8.887], [3.355, 9.69, 13.674], [4.761, 0.127, 6.809], [8.893, 0.609, 14.596], [1.163, 6.423, 9.915], [5.347, 4.935, 7.468], [1.012, 0.489, 13.078], [4.253, 4.158, 8.377], [1.297, 7.481, 16.108], [7.31, 9.97, 7.025], [2.59, 4.278, 10.384], [8.767, 6.841, 10.474], [4.71, 5.647, 6.152], [8.688, 3.721, 10.109], [0.608, 2.029, 7.798], [0.932, 1.259, 5.288], [0.793, 0.446, 10.116], [3.703, 7.352, 7.83], [5.211, 4.88, 10.794], [5.804, 9.42, 7.093], [4.616, 2.515, 10.386], [10.174, 4.267, 13.253], [8.168, 1.87, 6.643], [10.495, 1.497, 9.231], [9.794, 10.191, 6.52], [5.958, 9.338, 13.178], [5.548, 0.193, 10.894], [2.47, 6.283, 12.13], [0.265, 6.257, 5.399], [1.03, 7.616, 7.472], [5.348, 8.243, 6.025], [2.071, 10.156, 6.942], [5.714, 8.797, 8.597], [7.937, 3.423, 7.016], [10.012, 2.763, 10.136], [8.584, 0.428, 7.267], [2.609, 0.603, 13.159], [4.103, 3.981, 9.972], [1.639, 5.396, 11.103], [6.418, 3.913, 6.84], [10.377, 4.962, 6.306], [2.784, 7.264, 5.415], [4.637, 7.344, 10.484], [7.158, 6.994, 10.756], [9.061, 5.294, 10.29], [9.361, 2.771, 13.369], [0.256, 6.779, 8.637], [4.173, 0.961, 10.404], [5.969, 6.158, 12.82], [2.973, 2.084, 6.719], [9.422, 7.582, 9.16], [0.846, 8.879, 5.072], [0.431, 4.617, 11.86], [8.918, 4.305, 6.062], [8.092, 1.841, 14.012], [3.507, 0.282, 23.666], [10.126, 7.28, 22.202], [5.993, 2.03, 21.902], [7.953, 7.048, 17.05], [5.99, 5.53, 21.91], [4.573, 0.269, 20.2], [5.287, 10.366, 15.494], [7.009, 5.084, 17.31], [3.145, 5.655, 15.2], [9.664, 5.798, 17.852], [0.741, 9.028, 21.91], [9.847, 3.608, 19.958], [0.739, 5.531, 21.916], [0.862, 6.869, 17.933], [4.878, 3.922, 15.914], [2.214, 2.031, 23.294], [0.793, 3.374, 18.287], [8.755, 3.779, 23.671], [8.716, 2.035, 21.707], [2.252, 7.437, 19.384], [9.943, 1.759, 17.961], [3.469, 2.037, 21.71], [7.656, 7.171, 19.183], [10.126, 3.78, 22.199], [3.953, 2.022, 19.449], [7.344, 1.218, 16.902], [0.409, 10.403, 18.314], [8.594, 1.682, 19.561], [5.991, 9.029, 21.907], [7.2, 8.945, 17.437], [6.751, 6.796, 15.478], [3.467, 9.028, 21.714], [3.504, 3.78, 23.669], [8.713, 5.529, 21.714], [2.212, 5.529, 23.299], [3.487, 9.061, 19.588], [2.292, 10.274, 18.682], [6.624, 8.807, 19.454], [2.212, 9.028, 23.298], [2.985, 3.672, 14.827], [8.755, 0.283, 23.661], [8.754, 7.28, 23.672], [7.462, 9.028, 23.295], [0.45, 8.567, 13.773], [10.13, 0.28, 22.194], [6.314, 3.779, 23.72], [3.464, 5.529, 21.712], [7.463, 2.031, 23.291], [3.504, 7.279, 23.667], [4.879, 0.281, 22.196], [6.316, 0.282, 23.72], [1.064, 3.778, 23.726], [3.579, 5.741, 19.489], [7.461, 5.529, 23.297], [4.855, 7.406, 20.14], [6.485, 3.095, 16.898], [1.066, 0.281, 23.72], [1.064, 7.282, 23.73], [6.313, 7.28, 23.723], [5.008, 1.742, 17.75], [2.062, 2.334, 19.243], [1.593, 3.037, 16.543], [4.876, 3.78, 22.195], [8.716, 9.026, 21.712], [7.248, 3.009, 18.899], [10.085, 0.321, 20.11], [0.742, 2.032, 21.907], [4.876, 7.278, 22.196], [0.939, 3.948, 14.239], [4.966, 5.994, 15.988], [4.417, 6.216, 17.82], [9.015, 7.862, 15.556], [8.072, 4.997, 19.463], [4.525, 3.903, 19.963], [7.978, 7.263, 13.513], [4.479, 7.864, 14.939], [7.334, 0.134, 19.556], [2.774, 1.618, 14.408], [4.978, 9.253, 18.292], [9.083, 5.364, 13.674], [6.075, 3.72, 12.777], [3.958, 3.668, 13.192], [1.837, 5.11, 18.624], [0.592, 10.329, 16.271], [0.414, 1.706, 14.98], [7.259, 2.938, 14.911], [2.431, 7.348, 13.951], [10.239, 9.743, 11.636], [0.081, 8.749, 15.474], [10.286, 8.512, 18.21], [6.85, 1.372, 12.975], [9.475, 7.525, 11.741], [6.07, 0.041, 17.127]]}, "notes_on_the_results": {"known_limit": "Where our DFT code holds a lanthanide's 4f shell in the core, it uses pslibrary's PAW files with an added f projector. That projector was set by agreement with VASP, so a repeat in VASP isn't wholly independent. "}, "run_times": ["melt and quench of 2 cells with the learned potential PET-MAD, 64 runs (165 atoms): 2,816 to 5,030 s each on 4 vCPUs (AMD EPYC, Intel Xeon).", "r²SCAN relaxation in our DFT code, 128 runs (165 atoms): 167 to 1,316 s each on 16 vCPUs (AMD EPYC, Intel Xeon).", "HSE06 single point in our DFT code, 4 runs (165 atoms): 504 to 948 s each on 16 vCPUs (AMD EPYC, Intel Xeon)."]}